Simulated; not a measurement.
{"formula": "Ti2Pt3Ga", "space_group": "P2/m", "property": "plasma frequency and Fermi velocity", "method": {"name": "r²SCAN", "program": "The DFT code and BoltzTraP2 26.3.1", "known_error": "In our tests on 28 metals, its plasma frequencies missed the measured ones by 13% in the median and were mostly too high, most of all in the magnets Fe and FeSn, at 1.7 and 2.6 times the measured."}, "notes": ["BoltzTraP2 interpolated the bands from 2272 irreducible k-points. The sums over the Fermi surface are at 300 K, without spin–orbit coupling. The plasma frequency is Drude's, unscreened. All electrons are taken to have one mean free path λ, which isn't calculated. Correlations that make electrons heavier are left out.", "These are the figures of the magnetic order that is given, and can change much with that order.", "The remaining notes are on the crystal's structure and ground state.", "r²SCAN can give a metal moments that are too large, or that the real one lacks, and can choose the wrong order."], "values": {"plasma_frequency_eV": 3.25, "rms_fermi_velocity_1e5_m_per_s": 4.51, "resistivity_times_mean_free_path_1e-16_ohm_m2": 23.1, "lowest_plasma_frequency_eV": 1.76, "highest_plasma_frequency_eV": 4.17, "resistivity_times_mean_free_path_along_best_axis_1e-16_ohm_m2": 15.2, "resistivity_times_mean_free_path_along_worst_axis_1e-16_ohm_m2": 58.4}, "structure": {"cell": {"a": 4.722, "b": 2.833, "c": 7.14, "beta": 107.5}, "sites": [["Ti", "2m", 0.2474, 0, 0.3506], ["Pt", "1b", 0, 0.5, 0], ["Pt", "2n", 0.2608, 0.5, 0.6824], ["Ga", "1d", 0.5, 0, 0]], "relaxed_in": "r²SCAN", "starting_structure": "a calculated one from the Alexandria database"}, "ground_state": {"method": "r²SCAN", "program": "dft", "energy_above_hull_meV_per_atom": 79, "magnetic_order": "antiferromagnetic"}, "notes_on_the_results": {"notes": ["The plasma frequency is 4.17 eV at 19° from [101], 3.35 along b and 1.76 at 5° from [10−1], with a root mean square of 3.25. On their own k-mesh, these sums have 0.30 states per eV and atom at the Fermi level.", "The resistivity times λ is 15.2 × 10⁻¹⁶ Ω m² at 19° from [101], 21.3 along b and 58.4 at 5° from [10−1], with a harmonic mean of 23.1."]}, "run_times": {"this_property": ["r²SCAN single point with band energies, 12 runs (12 atoms, 480 k-points, spin-polarised): from 28 s (bands at 120 k-points) to 60 s (bands at 454 k-points) on 16 vCPUs (AMD EPYC), summing to 9.3 min.", "BoltzTraP2, band interpolation and Boltzmann transport, 4 runs (12 atoms, 18 bands): from 6 s (120 irreducible k-points) to 35 s (2,272 irreducible k-points) on 4 vCPUs (AMD EPYC), summing to 58 s.", "Together these used 2.5 vCPU-hours."]}}